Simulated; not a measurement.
{"film": "amorphous Ga₂O₃", "defect": "one added H", "method": "Plane-wave PAW DFT in VASP 6.6.1, with the potentials In_d, Ga_d_GW, Zn, O and H, at 450 eV, in a periodic amorphous cell of about 72 metal atoms, made self-consistent at the one k-point (¼, ¼, ¼). Each run begins with a rough one in PBEsol, which in a charged cell gives a BRMIX warning, as it starts from neutral atoms. Every run is a single point at a structure that r²SCAN relaxed in our DFT code, in a cell that a learned potential had quenched. A defect's structure is a minimum from a search about one site. It needn't be the lowest there, nor its charge the stable one. The cell has one defect for about 100 O, and a uniform background cancels any charge. Its O are matched to the perfect film's by the least movement, which also names any vacant site, and a distance from the defect is from the nearest of that site and its H. The O K edge is the absorption of X-rays by one O's 1s electron, in the dipole approximation, as the mean of three polarisations. The cell is made self-consistent, without spin, with a whole 1s electron or half of one taken from that O and from the cell, in the meta-GGA r²SCAN or LAK. With that density held, the empty levels are found at four special k-points. A line's energy is its level, plus the cost in total energy of the whole hole in the same functional, plus one constant for each method, which puts crystalline ZnO's highest peak at 537.6 eV, the median of seven published spectra, which span 1.1 eV. Lines are Gaussians, 1 eV wide at half height, and there are no vibrations or excitations of a second electron. Everything is for 528 to 548 eV. The edge is where the cross-section first reaches 0.25 Mb, the mean energy is weighted by it, and a peak is a maximum that stands out by 3% of the highest. An initial-state shift is the depth of r²SCAN's 1s level with no hole, less the mean in the perfect cell. For that, the levels of the half of the atoms that lie furthest from the defect are aligned with the perfect cell's. The O is the hydroxyl's, or at a vacancy the one within 4 Å whose level the vacancy changes most, up or down. It's compared with the O at the same site of the perfect film. A film's spectrum would be the mean over all its O. The initial-state shifts aren't corrected for the charged defect's periodic images or background. In, Ga and Zn count as bonded to O within 2.65, 2.35 and 2.5 Å, and to H within 2.45, 2.2 and 2.25, and H to O within 1.3.", "film's_making": "The film is modelled by 8 cubic, periodic and stoichiometric cells of 180 atoms, with no surface and no hydrogen of their own. A learned potential cooled each from a melt, at 10 K/ps from 1,900 to 700 K, at no pressure. r²SCAN relaxed the cells to zero pressure, though a cube keeps a shear stress of about 1 GPa, and aged them: it put a vacancy (neutral, and +2) or a proton at each O, or a hydride beside each metal atom, relaxed, undid that and relaxed again, and kept any form that was over 0.04 eV lower with no O–O or metal–metal bond. A wider search can still find lower ones. A sputtered or ALD film isn't made so, and its structure may differ.", "known_errors": "At three sites in r²SCAN with a whole hole, a 3×3×3 mesh in place of the four k-points changed the cross-section by 1% on average, and moved the edge and peaks by at most 0.1 eV, though a faint peak can come or go. No larger cell was tried, and no second code has repeated a spectrum.", "lab_check": "Six measured peaks of crystalline β-Ga₂O₃, In₂O₃ and Mg(OH)₂ were compared with our nearest ones. On the scale that we had fixed beforehand, from the highest peaks of ZnO and MgO, r²SCAN's with a whole hole were 1.0 eV off on average, or 30% of the peaks' spacing, which misses our bar of 15%. That matched different peaks of MgO, so after seeing the spectra we set the scale here on ZnO alone. On it the miss is 0.5 eV (15%) with a whole hole in either functional, which is no fresh test. Half a hole does as well on the oxides, but gives no separate first peak in the hydroxide. The heights weren't checked, and we found no measured spectrum of a film like these or of a defect.", "series": "O K edges: added H atoms in amorphous Ga₂O₃", "cell": {"name": "cell 5, site 136", "atoms_with_no_defect": "Ga72 O108", "side_Å": 12.87, "film's_density_g/cm³": 5.26}, "charge": "+1", "hydrogen_is": "a hydroxyl", "atoms_within_4_Å_of_the_defect_or_described_below,_by_their_numbers_in_this_cell,_xyz_in_Å": "H 180: 0.00 0.00 0.00; O 103: 0.71 0.28 -0.59; Ga 33: 2.30 -0.66 -0.30; O 150: -2.19 1.10 0.72; Ga 60: -0.18 0.28 -2.63; O 136: -0.64 -1.51 -2.20; O 171: -1.67 1.10 -1.98; Ga 45: -2.96 0.48 -0.80; O 162: 2.53 -1.40 1.40; O 178: -0.24 -2.97 1.20; Ga 7: -1.44 2.83 0.70; Ga 15: 1.06 -2.26 2.15; O 73: 2.75 1.52 1.08; Ga 5: 1.82 2.86 0.16; O 145: 2.27 -2.07 -1.50; O 176: 0.30 3.37 1.00; O 122: 1.59 0.66 -3.17; Ga 36: 0.75 -2.69 -2.38; O 157: -3.29 -1.24 -1.11; O 92: 1.46 3.02 -1.60; O 110: 0.76 1.70 3.31; Ga 46: -0.33 0.40 3.79; O 134: -2.83 -2.00 1.65; O 156: 0.56 -1.28 3.60; O 146: 3.72 0.39 -1.02", "O": "atom 103", "is": "a hydroxyl's O", "neighbours_(and_how_many_O_each_metal_has)": "Ga at 1.87 Å (4 O), Ga at 2.22 Å (5 O); H at 0.969 Å", "from_the_defect_Å": 0.97, "in_the_perfect_film": "Ga at 1.84 Å (4 O), Ga at 1.99 Å (4 O), Ga at 2.03 Å (5 O)", "moved_from_there_Å": 0.34, "initial-state_shift_in_r²SCAN_eV": 0.89, "of_which_the_change_from_the_perfect_film_eV": 1.03, "absorption_in_the_perfect_film": {"cross-section_in_Mb_at_every_0.5_eV_from_528_eV": {"r²SCAN, whole hole": "0.00 0.00 0.00 0.00 0.00 0.00 0.02 0.09 0.19 0.37 0.71 1.04 1.08 0.90 0.76 0.73 0.66 0.62 0.67 0.73 0.86 1.05 1.08 0.96 0.81 0.66 0.53 0.43 0.40 0.38 0.37 0.37 0.35 0.30 0.25 0.23 0.25 0.27 0.28 0.29 0.32", "r²SCAN, half a hole": "0.00 0.00 0.00 0.00 0.00 0.01 0.03 0.09 0.17 0.32 0.55 0.84 0.98 0.92 0.87 0.80 0.70 0.70 0.74 0.77 0.90 1.10 1.24 1.27 1.27 1.14 0.83 0.62 0.52 0.48 0.47 0.47 0.43 0.36 0.31 0.30 0.31 0.31 0.32 0.34 0.37", "LAK, whole hole": "0.00 0.00 0.00 0.00 0.00 0.00 0.03 0.11 0.20 0.38 0.71 1.03 1.08 0.90 0.76 0.71 0.64 0.59 0.63 0.70 0.86 1.01 0.98 0.88 0.77 0.65 0.54 0.45 0.41 0.38 0.36 0.36 0.33 0.28 0.24 0.23 0.24 0.27 0.28 0.29 0.32"}, "peaks_in_eV_(and_Mb)": {"r²SCAN, whole hole": "533.8 (1.11), 538.8 (1.10)", "r²SCAN, half a hole": "534.0 (0.98), 539.4 (1.27)", "LAK, whole hole": "533.8 (1.09), 538.6 (1.02)"}, "edge_eV": {"r²SCAN, whole hole": 532.21, "r²SCAN, half a hole": 532.3, "LAK, whole hole": 532.2}, "mean_energy_eV": {"r²SCAN, whole hole": 538.44, "r²SCAN, half a hole": 538.93, "LAK, whole hole": 538.41}}, "absorption_with_the_defect": {"cross-section_in_Mb_at_every_0.5_eV_from_528_eV": {"r²SCAN, whole hole": "0.00 0.00 0.00 0.00 0.00 0.00 0.00 0.00 0.00 0.03 0.16 0.32 0.46 0.81 1.35 1.60 1.35 1.03 0.76 0.61 0.64 0.77 0.73 0.67 0.83 0.96 0.85 0.69 0.60 0.54 0.48 0.41 0.34 0.31 0.37 0.42 0.39 0.33 0.29 0.31 0.31", "r²SCAN, half a hole": "0.00 0.00 0.00 0.00 0.00 0.00 0.00 0.00 0.00 0.02 0.06 0.14 0.27 0.48 0.75 0.95 1.02 1.11 1.05 0.82 0.77 0.91 0.89 0.85 1.01 1.14 1.08 1.00 0.98 0.87 0.69 0.52 0.42 0.43 0.48 0.51 0.46 0.39 0.37 0.36 0.35", "LAK, whole hole": "0.00 0.00 0.00 0.00 0.00 0.00 0.00 0.00 0.00 0.05 0.24 0.41 0.52 0.87 1.38 1.53 1.23 0.93 0.70 0.58 0.62 0.73 0.69 0.64 0.79 0.92 0.84 0.69 0.60 0.55 0.50 0.43 0.34 0.30 0.35 0.39 0.38 0.32 0.28 0.29 0.30"}, "peaks_in_eV_(and_Mb)": {"r²SCAN, whole hole": "535.4 (1.60), 538.6 (0.78), 540.5 (0.96), 545.5 (0.42)", "r²SCAN, half a hole": "536.6 (1.12), 538.7 (0.92), 540.5 (1.14), 545.4 (0.51)", "LAK, whole hole": "535.3 (1.55), 538.6 (0.73), 540.5 (0.92), 545.6 (0.40)"}, "edge_eV": {"r²SCAN, whole hole": 533.24, "r²SCAN, half a hole": 533.94, "LAK, whole hole": 533.02}, "mean_energy_eV": {"r²SCAN, whole hole": 539.18, "r²SCAN, half a hole": 540.04, "LAK, whole hole": 539.11}}, "change_from_the_perfect_film_eV": {"edge": {"r²SCAN, whole hole": 1.03, "r²SCAN, half a hole": 1.63, "LAK, whole hole": 0.82}, "mean energy": {"r²SCAN, whole hole": 0.74, "r²SCAN, half a hole": 1.12, "LAK, whole hole": 0.7}}, "run_times": ["r²SCAN ground state, with core levels and field gradients, in VASP, 2 runs (180 to 181 atoms): 530 to 764 s each on 16 vCPUs (AMD EPYC, Intel Xeon).", "r²SCAN single point with a core hole, and its absorption at that density, in VASP, 2 runs (180 to 181 atoms): 1,435 to 2,601 s each on 16 vCPUs (AMD EPYC).", "r²SCAN single point with half a core hole, and its absorption at that density, in VASP, 2 runs (180 to 181 atoms): 1,778 to 1,953 s each on 16 vCPUs (Intel Xeon).", "LAK single point with a core hole, and its absorption at that density, in VASP, 2 runs (180 to 181 atoms): 2,314 to 4,029 s each on 16 vCPUs (AMD EPYC).", "LAK ground state, with core levels and field gradients, in VASP, 2 runs (180 to 181 atoms): 805 to 895 s each on 16 vCPUs (AMD EPYC)."]}